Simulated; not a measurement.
{"material": "amorphous Zr₅₄La₂₅Si₂₁ oxide", "family": "amorphous high-κ oxides", "design": {"base": "Zr", "second": "La", "second_percent": 25, "third": "Si", "third_percent": 21, "fourth": null, "fourth_percent": 0, "nitrogen": 0}, "nominal_atomic_percent": {"La": 8.7, "O": 65.22, "Si": 7.3, "Zr": 18.78}, "method": "One cell of this glass, which learned potentials quenched from the melt and DFT then relaxed. One cell's values scatter about the glass's. Springs kept the hot anions from pairing. So fast a quench leaves more disorder than a real glass has, and the composition may really crystallise or unmix. VASP then calculated the cells in r²SCAN+rVV10 at one k-point, without spin. A cell counts as relaxed if no force is over 0.15 eV/Å. A learned potential proposes how the ions follow a strain or a field, and directions in which it slides are pinned. That can leave one cell's modulus a fifth too high. The moduli are Voigt's averages, an upper bound. Neighbours are counted within 1.32 times the cation's usual distance to its three nearest anions, and their means are over the cations. The mean bond length averages each kind of bond's median. The formation energy is from the elements' crystals and molecules, whose runs had their own cutoff and k-meshes, with no correction. The electrons' responses are plain r²SCAN's. The spectrum is of independent electrons on a finer mesh, with the empty bands raised by HSE06's shift. Tauc's line is fitted where α is 30,000 to 200,000 per cm, and no gap is given where it ends well below the cells' lowest transitions. The index is at 633 nm, from ε∞ in a finite field, with that spectrum's dispersion.", "check_against_measurements": {"summary": "Against measurements on dense films and bulk glasses of oxides and oxynitrides, this method's mean error, and its root-mean-square error in a change, were: density 1% low and 5% (45 cases); Young's modulus 18% low and 21% (29 cases); index 1% high and 3% (34 cases); dielectric constant κ 3% low and 37% (76 cases); Tauc gap 13% low and 23% (31 cases, and 1 with no value). Over amorphous materials of all sorts, they were 1% high and 2% for 50 bond lengths, and 1% high and 13% for 53 coordination numbers. No formation energy or thermal conductivity was compared.", "properties": {"density": {"bar": "met", "least_change_taken_as_resolved": "12%"}, "Young's modulus": {"bar": "missed, with an error in a change of 21% (23% among films), against a bar of 11% and 64% for predicting no change", "least_change_taken_as_resolved": "26%"}, "refractive index": {"bar": "missed, with an error in a change of 4.1% among films, against a bar of 3.5% and 19% for predicting no change", "least_change_taken_as_resolved": "7%"}, "dielectric constant κ": {"bar": "missed, with an error in a change of 37% (45% among films), against a bar of 15% and 90% for predicting no change", "least_change_taken_as_resolved": "57%"}, "Tauc gap": {"bar": "missed, with an error in a change of 23%, against a bar of 9% and 39% for predicting no change", "least_change_taken_as_resolved": "26%"}, "mean bond length": {"bar": "missed, with an error in a change of 2.7% among films, against a bar of 2% and 22% for predicting no change", "least_change_taken_as_resolved": "4%"}, "mean coordination number": {"bar": "missed, with an error in a change of 13% (15% among films), against a bar of 10% and 69% for predicting no change", "least_change_taken_as_resolved": "17%"}}}, "known_limit": "In the comparison with measurements, five of nine films with much La or Zr had a calculated κ of 1.6 to 1.8 times the measured one, though two of LaLuO₃ had a third too little. So a rise in κ that comes from adding either may not be real.", "atoms_in_the_cell": {"La": 10, "O": 65, "Si": 7, "Zr": 18}, "density_g_per_cm3": 4.846, "youngs_modulus_gpa": 91.616, "mean_coordination": 5.914, "mean_bond_length_angstrom": 2.171, "formation_energy_ev_per_atom": -3.538, "bulk_modulus_gpa": 75.841, "shear_modulus_gpa": 35.273, "failures": [], "structure_from_the_learned_potential": {"cubic_cell_side_angstrom": 11.337, "positions_angstrom": {"La": [[1.609, 6.814, 9.356], [10.882, 4.455, 6.335], [9.909, 0.346, 7.093], [5.537, 6.358, 3.674], [2.734, 1.924, 5.248], [4.114, 9.909, 3.959], [4.052, 3.589, 8.412], [7.884, 0.243, 11.056], [1.997, 7.023, 5.248], [0.224, 10.3, 4.05]], "O": [[11.254, 3.655, 1.986], [6.095, 2.308, 1.207], [4.581, 1.032, 3.237], [5.529, 0.855, 10.491], [6.49, 5.14, 5.685], [4.545, 3.403, 10.837], [3.534, 11.213, 5.81], [3.664, 4.959, 2.661], [9.28, 10.627, 4.499], [0.054, 9.708, 7.13], [2.012, 4.461, 0.655], [8.58, 5.58, 9.285], [11.147, 5.184, 10.012], [0.466, 6.497, 7.277], [0.893, 7.592, 0.023], [7.555, 7.854, 4.449], [2.652, 8.25, 7.511], [1.578, 3.103, 9.671], [5.232, 1.374, 7.79], [5.013, 7.604, 5.817], [2.301, 11.265, 2.937], [8.673, 9.269, 0.041], [5.661, 6.235, 1.2], [8.829, 3.841, 6.775], [8.544, 9.203, 7.256], [9.092, 6.5, 6.288], [10.993, 1.659, 11.136], [3.347, 6.809, 0.154], [6.435, 10.183, 4.713], [0.05, 10.37, 11.116], [2.391, 2.225, 7.505], [5.437, 9.649, 7.324], [8.105, 5.868, 2.552], [9.638, 0.093, 9.504], [0.567, 9.02, 2.117], [3.787, 5.936, 8.621], [10.092, 5.027, 4.048], [6.972, 10.198, 9.558], [6.454, 3.572, 7.974], [4.301, 3.7, 5.975], [3.117, 10.825, 8.602], [10.053, 8.046, 9.176], [1.235, 6.413, 2.933], [8.395, 2.636, 2.964], [0.78, 0.594, 8.982], [1.522, 4.331, 4.904], [3.532, 7.61, 3.415], [7.864, 1.149, 7.698], [2.036, 9.247, 5.059], [3.661, 9.201, 1.324], [6.544, 2.304, 5.646], [7.4, 0.111, 2.209], [11.09, 2.535, 7.699], [6.418, 8.673, 1.952], [10.906, 7.919, 4.959], [5.798, 3.698, 3.688], [2.392, 2.483, 2.88], [4.576, 8.754, 9.706], [9.431, 4.184, 0.185], [9.252, 8.359, 2.462], [3.566, 1.331, 0.816], [6.84, 7.522, 10.696], [6.77, 7.318, 7.903], [9.553, 6.744, 0.204], [0.853, 0.472, 5.829]], "Si": [[11.072, 0.317, 10.226], [4.916, 1.947, 0.153], [3.159, 1.159, 2.374], [5.765, 3.737, 5.305], [1.108, 2.125, 8.46], [9.613, 5.483, 10.498], [6.64, 2.052, 7.315]], "Zr": [[7.874, 9.854, 3.337], [9.315, 4.187, 2.358], [9.366, 6.911, 4.189], [8.029, 8.508, 9.355], [1.618, 4.433, 2.899], [0.319, 3.571, 11.262], [6.562, 1.82, 3.075], [2.099, 10.341, 6.93], [6.839, 8.75, 6.188], [7.713, 5.229, 7.424], [10.644, 8.686, 0.539], [4.028, 5.004, 0.77], [4.573, 7.695, 7.899], [5.016, 10.906, 8.814], [7.755, 7.378, 1.162], [4.943, 8.148, 0.249], [2.144, 7.832, 1.737], [10.368, 8.018, 7.161]]}}, "structure_relaxed_by_dft": {"cubic_cell_side_angstrom": 11.351, "positions_angstrom": {"La": [[1.608, 6.797, 9.365], [10.904, 4.503, 6.323], [9.99, 0.387, 7.188], [5.533, 6.373, 3.69], [2.712, 1.918, 5.279], [4.107, 9.935, 3.963], [4.117, 3.562, 8.429], [7.788, 0.211, 11.13], [2.018, 7.054, 5.266], [0.213, 10.331, 4.036]], "O": [[11.287, 3.71, 2.018], [6.148, 2.22, 1.182], [4.597, 1.049, 3.245], [5.466, 0.873, 10.445], [6.497, 5.12, 5.677], [4.575, 3.429, 10.874], [3.527, 11.22, 5.834], [3.675, 5.016, 2.687], [9.292, 10.592, 4.508], [0.053, 9.716, 7.214], [2.037, 4.521, 0.677], [8.559, 5.519, 9.298], [11.157, 5.198, 10.015], [0.463, 6.519, 7.285], [0.876, 7.58, 0.025], [7.553, 7.856, 4.45], [2.66, 8.243, 7.499], [1.605, 3.187, 9.669], [5.244, 1.322, 7.733], [5.001, 7.586, 5.811], [2.292, 11.332, 2.971], [8.652, 9.243, 0.005], [5.671, 6.277, 1.22], [8.861, 3.817, 6.766], [8.531, 9.186, 7.283], [9.099, 6.487, 6.291], [11.24, 1.665, 11.33], [3.364, 6.838, 0.16], [6.428, 10.175, 4.712], [11.329, 10.356, 11.076], [2.476, 2.16, 7.57], [5.419, 9.625, 7.315], [8.109, 5.872, 2.558], [9.612, 0.382, 9.667], [0.563, 9.055, 2.095], [3.761, 5.902, 8.603], [10.118, 5.059, 4.041], [6.927, 10.186, 9.571], [6.493, 3.498, 7.927], [4.308, 3.678, 5.962], [3.082, 10.796, 8.64], [10.022, 8.019, 9.178], [1.243, 6.459, 2.954], [8.422, 2.635, 2.993], [0.752, 0.656, 9.043], [1.539, 4.367, 4.932], [3.545, 7.651, 3.408], [7.871, 1.049, 7.53], [2.018, 9.272, 5.056], [3.644, 9.237, 1.315], [6.532, 2.285, 5.567], [7.458, 0.111, 2.234], [11.201, 2.576, 7.644], [6.431, 8.724, 1.917], [10.891, 7.958, 4.978], [5.803, 3.716, 3.637], [2.429, 2.541, 2.904], [4.564, 8.727, 9.695], [9.469, 4.157, 0.189], [9.251, 8.361, 2.439], [3.567, 1.356, 0.831], [6.82, 7.492, 10.696], [6.758, 7.291, 7.902], [9.531, 6.722, 0.193], [0.841, 0.452, 5.852]], "Si": [[11.096, 0.399, 10.334], [4.92, 1.955, 0.151], [3.169, 1.199, 2.395], [5.758, 3.732, 5.261], [1.157, 2.161, 8.489], [9.614, 5.454, 10.502], [6.647, 1.986, 7.231]], "Zr": [[7.881, 9.846, 3.349], [9.325, 4.195, 2.356], [9.376, 6.929, 4.18], [8.005, 8.49, 9.364], [1.632, 4.48, 2.927], [0.37, 3.614, 11.31], [6.59, 1.809, 3.099], [2.091, 10.327, 6.944], [6.832, 8.75, 6.194], [7.727, 5.194, 7.411], [10.63, 8.675, 0.529], [4.054, 5.032, 0.793], [4.576, 7.658, 7.9], [4.992, 10.902, 8.792], [7.737, 7.37, 1.15], [4.94, 8.179, 0.242], [2.14, 7.864, 1.724], [10.361, 8.03, 7.167]]}}, "run_times": ["melt and quench on the learned potential PET-MAD-S 1.6 (with VASP's single points, to correct its pressure), 6 runs (98 to 103 atoms): 3,478 to 8,975 s each on 4 vCPUs (AMD EPYC, Intel Xeon).", "r²SCAN+rVV10 relaxation in VASP, 6 runs (98 to 103 atoms): 668 to 2,312 s each on 16 vCPUs (AMD EPYC).", "r²SCAN response to a field in VASP, 4 runs (98 to 103 atoms): 1,569 to 3,627 s each on 16 vCPUs (AMD EPYC, Intel Xeon).", "r²SCAN+rVV10 force constants in VASP, 4 runs (98 to 103 atoms): 704 to 989 s each on 16 vCPUs (AMD EPYC, Intel Xeon).", "r²SCAN+rVV10 elastic constants in VASP, 6 runs (98 to 103 atoms): 948 to 2,151 s each on 16 vCPUs (AMD EPYC, Intel Xeon).", "HSE06 levels in VASP, 4 runs (98 to 103 atoms): 318 to 690 s each on 16 vCPUs (AMD EPYC, Intel Xeon).", "r²SCAN optical spectrum in VASP, 4 runs (98 to 103 atoms): 918 to 1,466 s each on 16 vCPUs (AMD EPYC, Intel Xeon)."]}